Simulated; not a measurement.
{"formula": "MnTiO3", "space_group": "C2/m", "property": "magnetocrystalline anisotropy and orbital moments", "method": {"name": "r²SCAN with spin–orbit coupling, in the projected form, by second variation", "program": "dft", "known_error": "On insulators with first-row d³ or high-spin d⁵ ions in our tests, it missed the measured anisotropy by up to 0.35 meV per magnetic atom. On eight of those in the DFT code, second variation missed by up to 0.13 meV, which was half of that crystal's measured value, and gave the wrong sign for one with a tiny anisotropy. r²SCAN has no unique form for spins that can tilt. On 60 random magnets with small cells, in the DFT code but with older PAW data and coarser k-meshes, the spin–orbit part in its multicollinear form, which we trust less, differed from the projected form's by a median of 21%, and had the other sign for 6. In the projected form, second variation came within 10% of self-consistent runs for 56 of the 58 of those that had both."}, "notes": ["These values belong to the calculated collinear order, which may well not be the real one, and another order would have others.", "In the calculated order, spins are opposed in half of the Mn–Mn pairs at 3.30 Å and in all at 3.38 Å. The real crystal's pattern can be another.", "Spin–orbit coupling is added to the collinear state by second variation. In r²SCAN the spin moments within atomic spheres are Mn ±4.14 μB. This calculation leaves out the U, so its moments and gap differ from the ground state's. Without spin–orbit coupling, and on a rough k-mesh, the gap is about 2.2 eV.", "The anisotropy is for 0 K, and includes the dipolar energy.", "The remaining notes are on the crystal's structure and ground state.", "In our tests on oxides of divalent Mn or Ni, the gap in r²SCAN with a U was mostly too narrow, by up to 1.8 eV.", "r²SCAN+U can choose the wrong magnetic order, or give one to a crystal that really has none."], "caution": "Some of these results are doubtful; see the notes after them.", "values": {"anisotropy_constant_MJ_per_m3": 0.23, "anisotropy_energy_meV_per_magnetic_atom": 0.086, "easy_axis": "[0.30 0.44 1]", "hard_axis": "[−0.12 1 −0.04]", "direction_is_clear_of_the_known_error": false}, "structure": {"cell": {"a": 11.527, "b": 3.377, "c": 6.071, "beta": 97.27}, "sites": [["Mn", "4i", 0.1387, 0, 0.3697], ["Ti", "4i", 0.3827, 0, 0.1197], ["O", "4i", 0.1611, 0, 0.9952], ["O", "4i", 0.3247, 0, 0.3877], ["O", "4i", 0.4616, 0, 0.7814]], "relaxed_in": "r²SCAN+U (U = 1.7 eV on Mn and 1.4 eV on Ti)", "starting_structure": "a calculated one from the Alexandria database"}, "ground_state": {"method": "r²SCAN+U", "program": "dft", "energy_above_hull_meV_per_atom": 78, "magnetic_order": "antiferromagnetic"}, "notes_on_the_results": {"notes": ["The easiest direction comes out as [0.30 0.44 1]. Spins along [0.74 1 −0.82] cost 0.086 meV per magnetic atom more, and along [−0.12 1 −0.04], the hardest, 0.138. The barrier between the first two is K = 0.234 MJ/m³. In our tests on insulators semilocal functionals have missed by as much as this K, so which direction is easiest is in some doubt. The order has less symmetry than the crystal, and this is for the domain whose spins are reversed by the shortest step along [110] and kept by that along [1 −1 0].", "In meV per magnetic atom, the energy along [0.74 1 −0.82] less that along [0.30 0.44 1] is made of +0.060 from spin–orbit coupling in second variation and +0.026 from the dipolar fields between the atoms (without a sample's shape). Half the change in each element's spin–orbit energy is Mn +0.064, Ti −0.001, O −0.002. That splits what two elements cause together equally between them, and would add up to the first part if second order were exact.", "Orbital moments projected on orthogonalised (Löwdin) atomic orbitals are all under 0.002 μB.", "The dipolar part is summed over the spin density of the run without spin–orbit coupling. It leaves out each atom's field on itself, taking an atom to be all the points that lie nearest to it. With touching spheres as the atoms, it would be +0.015 meV per magnetic atom, in place of +0.026.", "In its projected form, r²SCAN sees the spin density only along the direction that is being tested, so a tilt of the spins away from that direction has no exchange field.", "The finest k-mesh has 384 points, with a smearing of 0.05 eV. The directions are compared by their free energies at that smearing. The PAW data and the cutoff, of 594 eV, are the defaults of the DFT code.", "The remaining notes are on the crystal's structure and ground state.", "The crystal lies 78 meV per atom above another structure of this formula, a measured one (COD 9007384) in space group R-3."]}, "run_times": {"this_property": ["r²SCAN single point (20 atoms, 48 k-points, spin-polarised): 16 s on 4 vCPUs (Intel Xeon).", "NumPy and SciPy, dipolar sum over the spin density: 7 s on 4 vCPUs (Intel Xeon).", "r²SCAN single point with force-theorem magnetic anisotropy, continued from the converged state (20 atoms, 48 k-points, 384-point k-mesh for the non-self-consistent bands, spin-polarised): 4.4 min on 4 vCPUs (Intel Xeon).", "Together these used 19 vCPU-minutes."]}}